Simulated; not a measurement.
{"formula": "NaLiPu2Br8", "space_group": "P2/m", "property": "magnetic ground state among collinear orders", "method": {"name": "r²SCAN+rVV10", "program": "dft", "known_error": "On compounds of Ce, Yb and the actinides in our tests, it told rightly whether a magnet has a net moment or is an antiferromagnet in 29 of 41, and gave moments to 30 of 43 that have no magnetic order."}, "notes": ["The moments are spins alone, and a site's is that within a sphere whose radius is about 0.4 of its atom's shortest bond.", "The values with spin–orbit coupling rest on a further run, with no atom moved and the spins started along c. All the others leave it out. A small change in an actinide's spin doesn't show that the coupling matters little.", "A partly filled 5f shell has several states in r²SCAN, and a calculation can end in one that is up to 0.1 eV per atom above the lowest, with another gap and another ranking of the magnetic orders.", "The moments on plutonium are the spins alone, without the orbital moment, which opposes the spin and is usually as large or larger. The real moments on plutonium, and their order, may be quite different, or they may vanish. With five 5f electrons plutonium's real moment is about 1 μB at most, and with six it is zero, so a larger spin here doesn't mean a larger real moment.", "r²SCAN puts the filled 5f levels of plutonium too high and the empty ones too low, so the real gap may be much wider than r²SCAN's, as it was by 1.5 to 2 eV in our tests of three dioxides.", "With spin–orbit coupling a gap in r²SCAN+rVV10 is usually too narrow, so it needn't be nearer the real one than the gap without."], "caution": "Some of these results are doubtful; see the notes after them.", "structure": {"cell": {"a": 6.45, "b": 8.696, "c": 6.773, "beta": 92.52}, "sites": [["Na", "1a", 0, 0, 0], ["Li", "1b", 0, 0.5, 0], ["Pu", "2l", 0.5, 0.254, 0.5], ["Br", "2m", 0.2633, 0, 0.6544], ["Br", "2n", 0.2571, 0.5, 0.6628], ["Br", "4o", 0.2328, 0.264, 0.1593]], "relaxed_in": "r²SCAN+rVV10", "starting_structure": "a calculated one from the Alexandria database"}, "values": {"magnetic_order": "antiferromagnetic", "kind_of_order_is_decided_in_this_method": true, "net_moment_μB_per_formula_unit": 0.0, "site_moments_μB": {"Pu": [4.78, -4.78]}, "with_spin_orbit": {"sizes_of_spin_moments_μB": {"Pu": 4.61}}, "without_it_on_the_same_k_points": {"sizes_of_spin_moments_μB": {"Pu": 4.78}}, "list_of_orders": [{"order": "the ground state's order (spins opposed in all of the Pu–Pu pairs at 4.28 Å, all at 4.42 Å, all at 6.45 Å and none at 6.77 Å)", "energy_meV_per_magnetic_atom": -1.7}, {"order": "spins opposed in all of the Pu–Pu pairs at 4.28 Å, all at 4.42 Å, none at 6.45 Å and all at 6.77 Å", "energy_meV_per_magnetic_atom": -1.7}, {"order": "spins opposed in all of the Pu–Pu pairs at 4.28 Å, all at 4.42 Å, all at 6.45 Å and all at 6.77 Å", "energy_meV_per_magnetic_atom": -1.3}, {"order": "spins opposed in none of the Pu–Pu pairs at 4.28 Å, all at 4.42 Å, none at 6.45 Å and all at 6.77 Å", "energy_meV_per_magnetic_atom": -1.1}, {"order": "parallel spins", "energy_meV_per_magnetic_atom": 0}]}, "ground_state": {"method": "r²SCAN+rVV10", "program": "dft", "energy_above_hull_meV_per_atom": 51}, "notes_on_the_results": {"notes": ["By their coarse meshes of k-points, the list's energies can be several meV off.", "Spins are opposed in all of the Pu–Pu pairs at 4.28 Å and in all at 4.42 Å. The spins form alternating (120) layers, 3.6 Å apart.", "This is the lowest state found from 16 collinear starts. The list's distances and energies, per Pu, are from rougher runs with fewer k-points, on the structure relaxed from parallel spins. With the full k-points, and relaxed only where that promised a gain, this state lies 1.7 meV per Pu below parallel spins. Relaxing this order promised next to no gain, so its structure is the one to which the parallel start relaxed. The list leaves out further states, from −1.1 up."]}}